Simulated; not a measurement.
{"material": "amorphous Co₈₅B₁₀Ga₅", "nominal_atomic_percent": {"B": 10.0, "Co": 85.0, "Ga": 5.0}, "how_its_cells_were_made": "The learned potential PET-OMat-S 1.0 cooled 4 melts of about 100 atoms (starting temperature 2500 to 2700 K) at 70 to 220 K/ps, with its pressure corrected to DFT's, to 45% of their starting temperature, and then to 300 K in a few ps. VASP, in r²SCAN at one k-point, with collinear spin from a ferromagnetic start, then relaxed each glass's atoms and volume at 0 K. So fast a quench leaves more disorder than a real glass has, and the composition may really crystallise or unmix.", "cell": "Number 3 of 4. One cell's values scatter about the glass's.", "atoms_in_the_cell": {"B": 10, "Co": 85, "Ga": 5}, "structure": {"method": "A learned potential's quench, relaxed in r²SCAN by VASP.", "cubic_cell_side_angstrom": 10.18, "positions_angstrom": {"B": [[4.19, 9.77, 4.45], [8.27, 2.29, 0.76], [9.89, 2.59, 6.18], [1.4, 6.11, 2.56], [6.82, 8.66, 7.38], [8.2, 3.21, 9.38], [9.47, 5.95, 8.5], [0.19, 6.48, 4.93], [5.56, 8.02, 10.14], [10.0, 7.64, 8.05]], "Co": [[7.25, 4.89, 6.27], [8.32, 6.52, 5.0], [7.85, 2.67, 5.55], [5.88, 6.01, 0.2], [3.32, 3.3, 2.37], [2.41, 9.33, 5.41], [8.2, 6.99, 7.25], [8.98, 8.1, 3.43], [5.12, 1.44, 7.51], [6.09, 7.08, 5.98], [1.84, 8.08, 7.72], [5.14, 2.39, 1.2], [1.49, 1.5, 5.76], [1.22, 7.78, 3.56], [4.61, 7.34, 1.85], [4.87, 9.65, 0.9], [9.81, 2.15, 4.09], [7.02, 3.87, 0.78], [6.57, 6.9, 3.54], [3.92, 1.24, 5.52], [0.37, 9.98, 3.95], [3.23, 3.26, 4.73], [3.5, 5.26, 5.79], [9.28, 3.64, 2.1], [10.1, 2.75, 10.04], [1.15, 9.61, 1.69], [7.63, 4.51, 3.69], [7.04, 9.35, 9.52], [3.82, 7.16, 9.42], [5.93, 9.11, 3.47], [5.2, 9.39, 6.15], [2.6, 2.99, 10.07], [1.1, 6.62, 9.5], [6.4, 0.88, 4.96], [5.16, 5.26, 7.54], [8.77, 9.23, 7.85], [7.38, 5.16, 8.79], [3.23, 9.08, 2.81], [2.32, 1.12, 3.59], [4.74, 0.92, 3.01], [9.5, 4.46, 5.25], [10.13, 7.11, 1.36], [8.47, 7.35, 9.71], [3.48, 5.19, 0.48], [5.11, 3.7, 9.38], [1.38, 0.88, 9.8], [6.13, 7.19, 8.42], [2.76, 5.71, 7.89], [1.26, 4.71, 1.2], [6.92, 8.06, 1.51], [4.02, 7.59, 7.02], [1.19, 4.43, 8.87], [1.03, 2.27, 7.91], [7.51, 2.27, 2.81], [3.19, 5.71, 3.24], [0.67, 10.12, 7.57], [1.43, 3.96, 6.21], [7.09, 0.52, 7.21], [4.25, 7.56, 4.49], [2.13, 7.01, 5.54], [2.79, 9.2, 9.81], [7.9, 5.96, 1.68], [0.46, 6.05, 6.89], [9.09, 0.51, 9.79], [5.28, 3.31, 6.13], [6.89, 3.09, 7.75], [9.2, 0.54, 5.84], [0.38, 8.84, 9.7], [7.63, 8.86, 5.45], [4.9, 9.33, 8.55], [9.5, 1.11, 1.89], [2.97, 0.21, 7.55], [9.74, 5.75, 3.19], [2.31, 7.38, 1.27], [3.06, 0.92, 1.36], [8.92, 9.07, 1.32], [9.28, 4.07, 7.65], [10.11, 8.32, 5.88], [1.23, 2.26, 1.82], [8.91, 1.74, 7.91], [8.22, 0.18, 3.65], [9.33, 4.99, 0.05], [6.71, 1.62, 9.56], [5.45, 5.24, 4.7], [4.1, 1.26, 9.5]], "Ga": [[6.94, 0.41, 1.54], [5.37, 4.94, 2.24], [3.32, 3.13, 7.58], [1.21, 4.0, 3.64], [5.54, 2.95, 3.84]]}}, "density": {"method": "The volume that VASP's r²SCAN gave after the learned potential's quench.", "known_error": "Against 31 measured amorphous metals it was 3% high on average, and its root-mean-square error in a change was 9%.", "g_per_cm3": 8.6}}